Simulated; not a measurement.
{"formula": "RbNaMgP2O7", "space_group": "Cmc2_1", "property": "Seebeck coefficient against doping and temperature", "of": {"carriers": "holes"}, "method": {"name": "Boltzmann equation at a constant relaxation time, on HSE06's bands with spin–orbit coupling, as our own script fitted them to its levels and r²SCAN's", "program": "The DFT code and BoltzTraP2 26.3.1", "known_error": "In our only tests with gaps over 1 eV in r²SCAN, on three oxides and TiCoSb, whose gaps reach 2.2 eV, it fell short of all 14 measured coefficients, typically by a third. Our checks add no k-points between the lines that a note describes, so a value can occasionally be off by several times what they show, above all where many bands cross near an edge, as in a supercell."}, "notes": ["Each mass is that of one parabolic band with as many holes and the same conductivity or Seebeck coefficient.", "While one sign of carrier conducts, the coefficient depends on how the relaxation time changes with energy, and not on its length. The second set of values has scattering in proportion to the density of states, which in doped crystals missed measurements by more, nearly always falling short, and sometimes had the wrong sign.", "Doping only moves the Fermi level in the static crystal's bands, which is crude at 10²¹ per cm³. Phonon drag and polarons are left out, and whether the crystal can be so doped or so heated isn't calculated.", "The remaining notes are on the crystal's structure and ground state.", "A real form can lie above another if it is made at high pressure or temperature. DFT can also misrank two forms, as r²SCAN puts rutile above anatase, and hcp Co above bcc.", "The gap in r²SCAN is typically 20 to 30% too narrow, by our tests."], "caution": "Some of these results are doubtful; see the notes after them.", "values": {"net_doping_per_cm3": [1e+18, 1e+19, 1e+20, 1e+21], "seebeck_coefficient_microvolt_per_K": {"300 K": [745, 547, 348, 141], "600 K": [777, 579, 380, 176], "900 K": [797, 599, 400, 198]}, "seebeck_coefficient_with_scattering_by_density_of_states_microvolt_per_K": {"300 K": [775, 576, 377, 170], "600 K": [793, 594, 395, 187], "900 K": [804, 605, 406, 201]}, "seebeck_coefficient_by_axis_microvolt_per_K": {"a": {"300 K": [746, 548, 348, 142], "600 K": [776, 577, 378, 173], "900 K": [793, 595, 396, 193]}, "b": {"300 K": [null, null, null, null], "600 K": [null, null, null, null], "900 K": [null, null, null, null]}, "c": {"300 K": [null, null, null, null], "600 K": [null, null, null, null], "900 K": [955, 756, 558, 360]}}, "conductivity_over_relaxation_time_1e18_per_ohm_m_s": {"300 K": [0.0074, 0.074, 0.74, 7.2], "600 K": [0.0066, 0.066, 0.66, 6.3], "900 K": [0.0058, 0.058, 0.58, 5.5]}, "conductivity_over_relaxation_time_by_axis_1e18_per_ohm_m_s": {"a": {"300 K": [0.022, 0.22, 2.2, 21], "600 K": [0.019, 0.19, 1.9, 19], "900 K": [0.017, 0.17, 1.7, 16]}, "b": {"300 K": [null, null, null, null], "600 K": [null, null, null, null], "900 K": [null, null, null, null]}, "c": {"300 K": [null, null, null, null], "600 K": [null, null, null, null], "900 K": [0.00043, 0.0043, 0.044, 0.49]}}, "fermi_level_below_the_valence_band_top_eV": {"300 K": [-0.18, -0.12, -0.06, 0.02], "600 K": [-0.39, -0.27, -0.15, -0.01], "900 K": [-0.6, -0.43, -0.24, -0.05]}, "conductivity_mass_in_electron_masses": {"300 K": [3.8, 3.8, 3.8, 3.9], "600 K": [4.3, 4.3, 4.3, 4.5], "900 K": [4.9, 4.9, 4.9, 5.1]}, "seebeck_mass_in_electron_masses": {"300 K": [7.0, 7.0, 6.9, 5.6], "600 K": [4.5, 4.5, 4.4, 3.9], "900 K": [3.5, 3.5, 3.5, 3.1]}, "highest_power_factor_over_relaxation_time_1e10_W_per_m_K2_s": {"300 K": 16, "600 K": 20, "900 K": 21}, "doping_at_that_power_factor_per_cm3": {"300 K": 6e+20, "600 K": 9e+20, "900 K": 1e+21}, "seebeck_coefficient_at_that_power_factor_microvolt_per_K": {"300 K": 188, "600 K": 190, "900 K": 198}, "gap_of_these_bands_eV": 5.96}, "structure": {"cell": {"a": 5.263, "b": 14.444, "c": 9.746}, "sites": [["Rb", "4a", 0, 0.1011, 0], ["Na", "4a", 0, 0.3611, 0.1942], ["Mg", "4a", 0, 0.1874, 0.4302], ["P", "4a", 0, 0.285, 0.7369], ["P", "4a", 0, 0.4445, 0.9092], ["O", "4a", 0, 0.2725, 0.5835], ["O", "4a", 0, 0.3963, 0.7566], ["O", "4a", 0, 0.4538, 0.38], ["O", "8b", 0.2369, 0.409, 0.9828], ["O", "8b", 0.2404, 0.2489, 0.8049]], "relaxed_in": "r²SCAN", "starting_structure": "a calculated one from the Materials Cloud three-dimensional crystals database, as copied in the data set Massive Atomic Diversity"}, "ground_state": {"method": "r²SCAN", "program": "dft", "energy_above_hull_meV_per_atom": 6, "magnetic_order": "none"}, "notes_on_the_results": {"notes": ["The bands are r²SCAN's, corrected by a fit to HSE06's own levels at 36 k-points. Near the edges the fit misses a point that is left out of it by about 1 meV, on average.", "The bands have a gap of 5.96 eV, against a gap of 4.87 eV in r²SCAN with spin–orbit coupling.", "Within 0.3 eV of their top, the valence bands have maxima at the zone-boundary point k = (0, 1, 0) (one valley), at the zone-boundary point k = (0, 1, 0.5) (one valley) and at Γ (one valley, 0.17 eV lower). Here k is in the reciprocal axes of the conventional cell. Valleys with a barrier of under 15 meV between them count as one. Where two bands cross, the interpolation can make the crossing look like a valley.", "The sums count the calculated bands' states within 1.2 eV of the band edges, with BoltzTraP2's limit on the Fermi function's argument (fd._FD_XMAX) set to 60. For the second set, our script finds the mean squared velocity at each energy in bins of 0.005 meV, on up to eight randomly shifted k-meshes.", "BoltzTraP2 interpolated the bands from 282 k-points that symmetry leaves distinct, and misses further points near the edges by about 1 meV. The crystal's lattice planes lie up to 9.7 Å apart, so each k-point near a band edge was put on a line of 12 across the zone, at right angles to those planes. As a check, the sums were repeated with lines of half as many, and with a Fourier series that is smoother from one line to the next, each time with other random shifts. That changes the given tables of Seebeck coefficients and conductivities by 3% or less, with a coefficient's size taken as at least 86 μV/K and at most 500. The values along an axis are null wherever it conducts under 2% as well as the best, since the fit's errors of a few meV can exceed the bands' own dispersion along it.", "The values without an axis are for grains of all orientations side by side. It can conduct under 5% as well along b and along c as it does at best, so the coefficient there is of little use.", "The highest power factor is sought among the dopings of 10¹⁷ to 10²¹ per cm³ that give the coefficient the carriers' own sign, and leave the Fermi level within 0.5 eV of the gap. At 900 K it is still rising at one of those limits.", "The remaining notes are on the crystal's structure and ground state.", "The crystal lies 6 meV per atom above another structure of this formula, a measured one (COD 4127085) in space group Pna2_1."]}, "run_times": {"this_property": ["r²SCAN+SOC single point with band energies, 4 runs (24 atoms, 45 k-points): from 26 s (bands at 6 k-points) to 95 s (bands at 94 k-points) on 16 vCPUs (AMD EPYC), summing to 3.4 min.", "Gaussian-process model of a hybrid's correction to the bands, 3 runs: 1 to 2 s each on 4 vCPUs (AMD EPYC), summing to 4 s.", "HSE06+SOC single point with band energies, 3 runs (24 atoms, 12 k-points, light settings): from 1.7 min (bands at 9 k-points) to 2.3 min (bands at 12 k-points) on 32 vCPUs (AMD EPYC), summing to 6.2 min.", "r²SCAN+SOC single point with band energies, 2 runs (24 atoms, 45 k-points): 3.1 min (bands at 89 k-points) and 3.3 min (bands at 88 k-points) on 16 vCPUs (Intel Xeon).", "BoltzTraP2, band interpolation and Boltzmann transport, 3 runs (24 atoms, 24 bands): from 32 s (282 irreducible k-points) to 51 s (183 irreducible k-points) on 4 vCPUs (AMD EPYC), summing to 1.9 min.", "BoltzTraP2, band interpolation and search for valleys (24 atoms, 24 bands, 111 irreducible k-points): 4 s on 4 vCPUs (AMD EPYC).", "Together these used 6.0 vCPU-hours."]}}